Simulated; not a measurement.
{"formula": "Ge7Si9", "space_group": "P1", "property": "electric field gradients and quadrupole couplings", "method": {"name": "r²SCAN", "program": "dft", "known_error": "In our tests on 74 crystals, 83 quadrupole couplings of various elements lay typically 10% from the measured ones, and within 25% four times in five, though small ones can be far off."}, "notes": ["The gradients are for atoms at rest. Vzz is the tensor's principal value of largest size. A coupling is the size of eQVzz/h, for the isotope's tabulated quadrupole moment Q (Stone, IAEA, INDC(NDS)-0833, 2021). A site's number counts its element's sites in the structure's order."], "caution": "Some of these results are doubtful; see the notes after them.", "structure": {"cell": {"a": 7.828, "b": 7.829, "c": 11.069, "alpha": 89.99, "beta": 90, "gamma": 90}, "sites": [["Ge", "1a", 0, 0, 0], ["Ge", "1a", 0.0006, 0.0043, 0.5034], ["Ge", "1a", 0.0023, 0.7458, 0.6272], ["Ge", "1a", 0.2457, 0.7484, 0.2486], ["Ge", "1a", 0.2487, 0.4961, 0.377], ["Ge", "1a", 0.2521, 0.0038, 0.3738], ["Ge", "1a", 0.4963, 0.2509, 0.6256], ["Ge", "1a", 0.4981, 0.0045, 0.9979], ["Ge", "1a", 0.4991, 0.7458, 0.122], ["Ge", "1a", 0.7452, 0.7487, 0.7531], ["Ge", "1a", 0.7463, 0.0005, 0.3769], ["Ge", "1a", 0.7481, 0.2548, 0.2487], ["Ge", "1a", 0.7524, 0.2514, 0.7525], ["Ge", "1a", 0.7525, 0.7451, 0.2507], ["Si", "1a", 0.0004, 0.4999, 0.9997], ["Si", "1a", 0.002, 0.2535, 0.1246], ["Si", "1a", 0.0018, 0.2542, 0.6276], ["Si", "1a", 0.2462, 0.2519, 0.7518], ["Si", "1a", 0.2485, 0.0005, 0.8713], ["Si", "1a", 0.2491, 0.4995, 0.8754], ["Si", "1a", 0.2499, 0.2517, 0.2468], ["Si", "1a", 0.2525, 0.7482, 0.7522], ["Si", "1a", 0.4959, 0.2542, 0.124], ["Si", "1a", 0.4958, 0.749, 0.6252], ["Si", "1a", 0.4977, 0.4958, 0.9977], ["Si", "1a", 0.4976, 0.9974, 0.5027], ["Si", "1a", 0.5007, 0.5025, 0.5011], ["Si", "1a", 0.749, 0.4989, 0.8796], ["Si", "1a", 0.7496, 0.001, 0.8756], ["Si", "1a", 0.7494, 0.4993, 0.3797], ["Si", "1a", 0.9974, 0.496, 0.5017], ["Si", "1a", 0.9991, 0.7463, 0.1227]], "relaxed_in": "r²SCAN", "starting_structure": "a calculated one from the Open Quantum Materials Database"}, "values": {"sites": {"Ge1": {"Vzz_1e21_V_per_m2": -0.7, "asymmetry": 0.86, "Vzz_axis": "towards a neighbouring Si", "isotope": "73Ge", "quadrupole_coupling_size_MHz": 3.34, "highest_NQR_line_MHz": 0.522}, "Ge2": {"Vzz_1e21_V_per_m2": -2.11, "asymmetry": 0.28, "Vzz_axis": "towards a neighbouring Si", "isotope": "73Ge", "quadrupole_coupling_size_MHz": 10.0, "highest_NQR_line_MHz": 1.66}, "Ge3": {"Vzz_1e21_V_per_m2": -2.11, "asymmetry": 1.0, "isotope": "73Ge", "quadrupole_coupling_size_MHz": 9.99, "highest_NQR_line_MHz": 1.52}, "Ge4": {"Vzz_1e21_V_per_m2": -2.29, "asymmetry": 0.1, "Vzz_axis": "towards a neighbouring Si", "isotope": "73Ge", "quadrupole_coupling_size_MHz": 10.9, "highest_NQR_line_MHz": 1.81}, "Ge5": {"Vzz_1e21_V_per_m2": 1.51, "asymmetry": 0.45, "Vzz_axis": "towards a neighbouring Ge", "isotope": "73Ge", "quadrupole_coupling_size_MHz": 7.17, "highest_NQR_line_MHz": 1.17}, "Ge6": {"Vzz_1e21_V_per_m2": -1.87, "asymmetry": 0.89, "Vzz_axis": "at 32° to its shortest bond (to Si)", "isotope": "73Ge", "quadrupole_coupling_size_MHz": 8.87, "highest_NQR_line_MHz": 1.38}, "Ge7": {"Vzz_1e21_V_per_m2": 1.93, "asymmetry": 0.06, "Vzz_axis": "towards a neighbouring Ge", "isotope": "73Ge", "quadrupole_coupling_size_MHz": 9.15, "highest_NQR_line_MHz": 1.53}, "Ge8": {"Vzz_1e21_V_per_m2": 2.22, "asymmetry": 0.4, "Vzz_axis": "towards a neighbouring Ge", "isotope": "73Ge", "quadrupole_coupling_size_MHz": 10.5, "highest_NQR_line_MHz": 1.73}, "Ge9": {"Vzz_1e21_V_per_m2": -2.13, "asymmetry": 0.43, "Vzz_axis": "towards a neighbouring Si", "isotope": "73Ge", "quadrupole_coupling_size_MHz": 10.1, "highest_NQR_line_MHz": 1.66}, "Ge10": {"Vzz_1e21_V_per_m2": 1.99, "asymmetry": 0.39, "Vzz_axis": "towards a neighbouring Ge", "isotope": "73Ge", "quadrupole_coupling_size_MHz": 9.41, "highest_NQR_line_MHz": 1.55}, "Ge11": {"Vzz_1e21_V_per_m2": -2.08, "asymmetry": 0.17, "Vzz_axis": "towards a neighbouring Si", "isotope": "73Ge", "quadrupole_coupling_size_MHz": 9.88, "highest_NQR_line_MHz": 1.64}, "Ge12": {"Vzz_1e21_V_per_m2": 1.66, "asymmetry": 0.52, "Vzz_axis": "towards a neighbouring Ge", "isotope": "73Ge", "quadrupole_coupling_size_MHz": 7.88, "highest_NQR_line_MHz": 1.29}, "Ge13": {"Vzz_1e21_V_per_m2": 2.51, "asymmetry": 0.17, "Vzz_axis": "towards a neighbouring Ge", "isotope": "73Ge", "quadrupole_coupling_size_MHz": 11.9, "highest_NQR_line_MHz": 1.98}, "Ge14": {"Vzz_1e21_V_per_m2": -2.1, "asymmetry": 0.95, "Vzz_axis": "at 32° to its shortest bond (to Si)", "isotope": "73Ge", "quadrupole_coupling_size_MHz": 9.96, "highest_NQR_line_MHz": 1.53}, "Si1": {"Vzz_1e21_V_per_m2": -0.23, "asymmetry": 0.81}, "Si2": {"Vzz_1e21_V_per_m2": -0.91, "asymmetry": 0.93}, "Si3": {"Vzz_1e21_V_per_m2": -0.81, "asymmetry": 0.87}, "Si4": {"Vzz_1e21_V_per_m2": 0.77, "asymmetry": 0.46}, "Si5": {"Vzz_1e21_V_per_m2": -0.72, "asymmetry": 0.8}, "Si6": {"Vzz_1e21_V_per_m2": 0.142, "asymmetry": 0.98}, "Si7": {"Vzz_1e21_V_per_m2": 0.73, "asymmetry": 0.86}, "Si8": {"Vzz_1e21_V_per_m2": 0.58, "asymmetry": 0.28}, "Si9": {"Vzz_1e21_V_per_m2": -0.99, "asymmetry": 0.89}, "Si10": {"Vzz_1e21_V_per_m2": 0.81, "asymmetry": 0.15}, "Si11": {"Vzz_1e21_V_per_m2": 0.68, "asymmetry": 0.42}, "Si12": {"Vzz_1e21_V_per_m2": -0.61, "asymmetry": 0.39}, "Si13": {"Vzz_1e21_V_per_m2": 0.75, "asymmetry": 0.98}, "Si14": {"Vzz_1e21_V_per_m2": -0.73, "asymmetry": 0.78}, "Si15": {"Vzz_1e21_V_per_m2": 0.162, "asymmetry": 0.51}, "Si16": {"Vzz_1e21_V_per_m2": 0.7, "asymmetry": 0.87}, "Si17": {"Vzz_1e21_V_per_m2": -0.89, "asymmetry": 0.85}, "Si18": {"Vzz_1e21_V_per_m2": -0.69, "asymmetry": 0.52}}}, "ground_state": {"method": "r²SCAN", "program": "dft", "energy_above_hull_meV_per_atom": 9, "magnetic_order": "none"}, "notes_on_the_results": {"notes": ["By Löwdin's projections, Ge13's p orbital along the axis of Vzz holds 0.92 electrons, and the two across it 0.94 each on average; Ge4's p orbital along the axis of Vzz holds 0.93 electrons, and the two across it 0.90 each on average; Ge8's p orbital along the axis of Vzz holds 0.92 electrons, and the two across it 0.94 each on average. These counts move charge from anions to cations, so they compare only between sites with like neighbours, and to about 0.03 electron. In our tests an imbalance of under 0.2 electron followed the gradient poorly.", "Where the asymmetry is near 1, Vzz's sign and axis say little.", "The remaining notes are on the crystal's structure and ground state.", "At its size, the gap in r²SCAN is typically 20 to 40% too narrow, by our tests, and can be under half the real one."]}, "run_times": {"this_property": ["r²SCAN single point with electric field gradients (32 atoms, 64 k-points): 40 s on 16 vCPUs (AMD EPYC).", "r²SCAN single point (32 atoms, 64 k-points): 62 s on 16 vCPUs (AMD EPYC).", "Together these used 27 vCPU-minutes."]}}